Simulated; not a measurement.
{"formula": "CrSbI6", "space_group": "C2", "property": "relaxed structure and formation energy", "method": {"name": "r²SCAN+U+rVV10 (U = 1 eV on Cr)", "program": "our DFT code", "known_error": "On oxides and halides with a U in our tests, it missed measured formation enthalpies by 0.03 eV per atom and volumes by 2% on average. Its competing phases and elements may have used any of our builds. Put on one zero, their energies agreed within 0.13 meV per atom in nine of ten, but about one magnetic run in fifty ended in another state."}, "notes": ["A learned potential took the relaxation's first steps, and DFT finished it. No distortion of lower symmetry was looked for, except any that an order of spins or orbitals brings, so the crystal may be unstable against one.", "The values with spin–orbit coupling rest on a further run, with no atom moved and the spins started along c. All the others leave it out. In our tests on six compounds, our DFT code and VASP differed by 0.01 eV per atom on average in the coupling's effect on the formation energy.", "The hull is built from a list of measured and predicted phases of these elements, in the same method. Most of those were relaxed by a learned potential and then loosely by DFT, which in a few left the potential's cell as it was.", "The energies of the metals with a U, and of O₂, F₂ and Cl₂, each have a shift that is fitted to measured formation enthalpies.", "A label such as I1 counts that element's sites, in the structure's order.", "Through its 6 I, Cr shares edges with 3 Sb. Through its 6 I, Sb shares edges with 3 Cr.", "Our list of phases has no other structure of this formula, so none was compared.", "In our tests on five chlorides and bromides, the gap in r²SCAN with a U was up to 1.5 eV too narrow.", "r²SCAN+U+rVV10 can choose the wrong magnetic order, or give one to a crystal that really has none."], "values": {"formation_energy_eV_per_atom": -0.448, "energy_above_hull_meV_per_atom": 19, "band_gap_eV": 0.81, "gap_is_direct": false, "least_direct_gap_eV": 1.0, "density_g_per_cm3": 5.08, "volume_Å3_per_atom": 38.23, "magnetic_order": "ferromagnetic", "kind_of_order_is_decided_in_this_method": true, "net_moment_μB_per_formula_unit": 3.0, "formation_energy_with_spin_orbit_eV_per_atom": -0.434, "band_gap_with_spin_orbit_eV": 0.77, "dimensions_of_bonding": 2, "is_polar": true, "nearest_neighbours_Å": {"Cr–I": 2.75, "Sb–I": 3.0}, "neighbours": {"Cr": "6 I (2 at 2.75, 2 at 2.76 and 2 at 2.77 Å) [CrI₆ octahedron]", "Sb": "6 I (2 at 3.00 and 4 at 3.02 Å) [SbI₆ octahedron, angles 83 to 93°]", "I1": "1 Cr at 2.77 Å and 1 Sb at 3.02 Å (Cr–I–Sb 92°)", "I2": "1 Cr at 2.75 Å and 1 Sb at 3.00 Å (Cr–I–Sb 93°)", "I3": "1 Cr at 2.76 Å and 1 Sb at 3.02 Å (Cr–I–Sb 92°)"}, "lowest_mixture_of_other_formulas": [{"formula": "CrI3", "space_group": "P3_112", "share_of_atoms": 0.5, "formation_energy_eV_per_atom": -0.566, "structure_is_from": "the Materials Project"}, {"formula": "SbI3", "space_group": "R-3", "share_of_atoms": 0.5, "formation_energy_eV_per_atom": -0.367, "structure_is_from": "the Materials Project"}], "energy_above_that_mixture_meV_per_atom": 19}, "structure": {"cell": {"a": 7.218, "b": 12.526, "c": 7.165, "beta": 109.21}, "sites": [["Cr", "2a", 0, 0, 0], ["Sb", "2a", 0, 0.6668, 0], ["I", "4c", 0.2331, 0.8476, 0.2478], ["I", "4c", 0.2302, -0.0014, 0.7605], ["I", "4c", 0.2312, 0.1537, 0.2445]], "relaxed_in": "r²SCAN+U+rVV10 (U = 1 eV on Cr)", "before_relaxation": {"source": "a calculated one from the Open Quantum Materials Database", "space_group": "C2", "cell": {"a": 7.411, "b": 12.854, "c": 7.687, "beta": 107.92}, "sites": [["Cr", "2a", 0, 0, 0], ["Sb", "2a", 0, 0.6666, 0], ["I", "4c", 0.2125, 0.849, 0.2261], ["I", "4c", 0.2271, 0.0045, 0.777], ["I", "4c", 0.2278, 0.1463, 0.2247]]}}, "notes_on_the_results": {"notes": ["The strongest bonds, judged by their lengths, form layers, and the shortest contact between those is I–I at 4.10 Å.", "The formation energy is relative to Cr's fitted energy, rhombohedral Sb and solid I₂.", "Occupations of the d shells' natural orbitals, out of 1 for each spin, with U = 1 eV on Cr: Cr, majority 0.99 × 3, 0.52, 0.51 and minority 0.24 × 2, 0.06 × 3.", "The band gap is indirect, from a point near k = (0.19, 0, 0.25) to the zone-boundary point k = (0, 1, 0.5). Both edges of the gap belong to the majority spin. The least direct gap within one spin lies at a point near k = (0.15, 0.41, 0.26). Here k is in the reciprocal axes of the conventional cell."]}, "run_times": {"relaxation_and_ground_state": ["The learned potential PET-OMat, first guess at the structure, which DFT may not use (8 atoms): 14 s on 4 vCPUs (AMD EPYC).", "Our DFT code, r²SCAN+U+rVV10 single point, 5 runs (8 atoms, spin-polarised): from 31 s (40 k-points, light settings) to 42 s (4×4×4 k-mesh, light settings) on 4 vCPUs (Intel Xeon), summing to 2.9 min.", "Our DFT code, r²SCAN+U+rVV10 single point, 9 runs (spin-polarised): from 12 s (16 atoms, 24 k-points, light settings) to 39 s (8 atoms, 192 k-points) on 16 vCPUs, summing to 2.7 min.", "Our DFT code, r²SCAN+U+rVV10 relaxation, 6 runs (spin-polarised): from 23 s (8 atoms, 36 k-points, 4 steps) to 78 s (16 atoms, 80 k-points, 2 steps) on 16 vCPUs (Intel Xeon), summing to 3.7 min.", "Our DFT code, r²SCAN+U+rVV10 single point with band energies, 4 runs (8 atoms, spin-polarised): from 21 s (36 k-points, bands at 20 k-points) to 67 s (160 k-points, bands at 53 k-points) on 16 vCPUs, summing to 2.6 min.", "Our DFT code, r²SCAN+U+rVV10+SOC single point with band energies (8 atoms, 36 k-points, bands at 20 k-points): 33 s on 16 vCPUs (Intel Xeon).", "Together these used 2.8 vCPU-hours."]}}